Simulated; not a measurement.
{"formula": "C8H4F4N2O", "space_group": "P-1", "property": "orbital make-up of the electronic states", "method": {"name": "r²SCAN+rVV10, with Löwdin's projections of the states", "program": "our DFT code", "known_error": "In our tests on 61 crystals, our DFT code and VASP agreed within 0.05 eV on a centre and 1 point on a share nine times in ten, but another choice of orbitals often changes a share by 10 to 60% of itself, and typically moves a centre by 0.1 eV, or by 0.3 for an early metal's d and 0.7 for a metal's p."}, "notes": ["Our DFT code projects the states on free atoms' orbitals, made orthogonal by Löwdin's method, and our own script averages over energy, so counts and shares are approximate.", "A shell's centre is the mean energy of the middle 80% of its filled states, over all its element's atoms, and its marks are the means around their 10% and 90% points. Its count includes its share of the bonds, so a formally empty shell has one too.", "Energies are from the valence-band top, and states are counted down to −12 eV. A shell may have gaps between its marks, so its centre is a mean and needn't be a level. Weight in a distant band can pull a mark far out, and the centre too.", "The shares of the highest filled and the lowest empty state are means over any states that are degenerate with them. Those within 0.3 eV can differ, since a flatter band nearby can outweigh that state.", "The remaining notes are on the crystal's structure and ground state.", "In a crystal of molecules, the gap in r²SCAN+rVV10 was typically 35 to 45% narrower than by G₀W₀ in our tests."], "caution": "Some of these results are doubtful; see the notes after them.", "structure": {"cell": {"a": 4.414, "b": 8.324, "c": 11.36, "alpha": 109.97, "beta": 97.22, "gamma": 99.6}, "sites": [["C", "2i", 0.0452, 0.3068, 0.3631], ["C", "2i", 0.073, 0.0015, 0.6695], ["C", "2i", 0.1155, 0.1664, 0.3927], ["C", "2i", 0.2136, 0.7181, 0.7294], ["C", "2i", 0.2298, 0.8758, 0.0858], ["C", "2i", 0.3337, 0.0261, 0.7609], ["C", "2i", 0.4097, 0.6514, 0.16], ["C", "2i", 0.4014, 0.8842, 0.7912], ["H", "2i", 0.1901, 0.5706, 0.0971], ["H", "2i", 0.2164, 0.124, 0.0732], ["H", "2i", 0.4102, 0.6507, 0.2558], ["H", "2i", 0.3959, 0.4007, 0.8765], ["O", "2i", 0.0031, 0.2235, 0.9938], ["N", "2i", 0.3319, 0.0526, 0.1153], ["N", "2i", 0.4358, 0.8283, 0.1626], ["F", "2i", -0.0075, 0.1347, 0.6418], ["F", "2i", 0.2296, 0.4666, 0.4223], ["F", "2i", 0.2771, 0.582, 0.7568], ["F", "2i", 0.3714, 0.1925, 0.4793]], "relaxed_in": "r²SCAN+rVV10", "starting_structure": "a measured one from the Crystallography Open Database"}, "values": {"filled_shells": {"C 2p": {"electrons_per_atom": 2.4, "centre_eV": -6.25, "lower_mark_eV": -10.6, "upper_mark_eV": -1.2}, "H 1s": {"electrons_per_atom": 0.6, "centre_eV": -6.25, "lower_mark_eV": -10.4, "upper_mark_eV": -3.5}, "O 2p": {"electrons_per_atom": 4.7, "centre_eV": -3.79, "lower_mark_eV": -7.2, "upper_mark_eV": -1.4}, "N 2p": {"electrons_per_atom": 3.5, "centre_eV": -6.22, "lower_mark_eV": -10.9, "upper_mark_eV": -1.2}, "F 2p": {"electrons_per_atom": 5.2, "centre_eV": -6.61, "lower_mark_eV": -9.8, "upper_mark_eV": -3.9}}, "shares_within_0.3_eV_of_the_valence_band_top_percent": {"C 2p": 54, "N 2p": 19, "O 2p": 17, "F 2p": 8, "H 1s": 1, "the rest": 1}, "shares_within_0.3_eV_of_the_conduction_band_bottom_percent": {"C 2p": 34, "F 2p": 13, "H 1s": 5, "N 2p": 1, "the rest": 46}, "shares_of_the_highest_filled_state_percent": {"C 2p": 57, "N 2p": 18, "O 2p": 15, "F 2p": 7, "H 1s": 1, "the rest": 1}, "shares_of_the_lowest_empty_state_percent": {"C 2p": 32, "F 2p": 12, "H 1s": 7, "N 2p": 1, "the rest": 47}}, "ground_state": {"method": "r²SCAN+rVV10", "program": "our DFT code", "energy_above_hull_meV_per_atom": 274, "magnetic_order": "none"}, "notes_on_the_results": {"notes": ["What a shell has below the lowest energy that is counted, as in the 2s bands of N, O and F, is left out, so its count can be short. That limit may run through a band here, so the marks and centres of C 2p, H 1s and N 2p may depend on it.", "The rest of the states lies in shells that aren't named, such as most elements' outer s, or in no orbital, as between the atoms. At the conduction-band bottom it is so large that the named shells are a poor description.", "The remaining notes are on the crystal's structure and ground state.", "Its volume ends 9% smaller and its cell's a ends 12% shorter than in the measured structure from which it began. The calculation leaves out thermal and zero-point expansion."]}, "run_times": {"this_property": ["Our DFT code, r²SCAN+rVV10 single point with density of states (38 atoms, 72 k-points, 624-point k-mesh for the density of states): 86 s on 16 vCPUs (AMD EPYC)."]}}